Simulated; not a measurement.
{"formula": "La4Ti5Si4O22", "space_group": "C2/m", "property": "band gap", "method": {"name": "HSE06, without phonons or spin–orbit coupling", "program": "dft", "known_error": "In our tests on seven magnetic oxides of Ti or V, HSE06's gap was 0.9 to 2.2 eV wider than the measured one."}, "notes": ["The least direct gap is taken within one spin.", "HSE06 can hold up moments and open a false gap in a compound that is really a metal, as many with one d electron or a mixed valence are.", "Coordinates of k are in the reciprocal axes of the conventional cell.", "The remaining notes are on the crystal's structure and ground state.", "r²SCAN+U can choose the wrong magnetic order, or give one to a crystal that really has none.", "A U can give moments to a compound with one d electron that really has none, as it does the metal SrVO₃, and VO₂, whose ions really pair."], "caution": "Some of these results are doubtful; see the notes after them.", "structure": {"cell": {"a": 13.616, "b": 5.727, "c": 11.164, "beta": 100.71}, "sites": [["La", "4i", 0.1432, 0, 0.2585], ["La", "4i", 0.4298, 0, 0.2544], ["Ti", "2a", 0, 0, 0], ["Ti", "2b", 0, 0.5, 0], ["Ti", "2c", 0, 0, 0.5], ["Ti", "4e", 0.25, 0.25, 0], ["Si", "4i", 0.2038, 0, 0.7294], ["Si", "4i", 0.3608, 0, 0.544], ["O", "4i", 0.0901, 0, 0.6584], ["O", "4i", 0.1498, 0, 0.0214], ["O", "4i", 0.2806, 0, 0.6356], ["O", "4i", 0.3116, 0, 0.4031], ["O", "4i", 0.3592, 0, 0.0262], ["O", "8j", 0.0218, 0.2563, 0.1311], ["O", "8j", 0.0709, 0.2683, 0.4131], ["O", "8j", 0.2245, 0.2347, 0.8117]], "relaxed_in": "r²SCAN+U (U = 1.4 eV on Ti)", "starting_structure": "a calculated one from the Materials Project"}, "values": {"band_gap_eV": 1.06, "gap_type": "between opposite spins", "valence_top_at": "zone-boundary point k = (0.5, 0.5, −0.5)", "conduction_bottom_at": "zone-boundary point k = (1, 0, 0)", "least_direct_gap_eV": 1.16, "least_direct_gap_at": "zone-boundary point k = (0.5, 0.5, −0.5)", "sizes_of_the_largest_moments_within_atomic_spheres_μB": {"Ti": 0.7}}, "ground_state": {"method": "r²SCAN+U", "program": "dft", "energy_above_hull_meV_per_atom": 0, "band_gap_eV": 0.54, "magnetic_order": "ferrimagnetic", "kind_of_order_is_decided_in_this_method": false}, "notes_on_the_results": {"notes": ["The valence top is in the majority spin, and the conduction bottom in the other.", "HSE06's state is the lower of two that were found with the d or f orbitals filled differently, by 6 meV per atom.", "The remaining notes are on the crystal's structure and ground state.", "The magnetic order is undecided, since the lowest states are too close to rank with confidence."]}, "run_times": {"this_property": ["HSE06 single point with band energies, 2 runs (35 atoms, 18 k-points, bands at 2 k-points, spin-polarised): 19 to 23 min each on 16 vCPUs (AMD EPYC).", "PBEsol+U single point, 2 runs (35 atoms, 6 k-points, spin-polarised): 18 to 30 s each on 4 vCPUs (AMD EPYC).", "PBEsol+U search for the lowest filling of the orbitals (35 atoms, 6 k-points, spin-polarised, light settings): 3.5 min on 4 vCPUs (AMD EPYC).", "Together these used 11 vCPU-hours."]}}